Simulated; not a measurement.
{"fragment": "RuF5", "formula": "RuF5", "covered_by": "F*, 10 in the cell, or 10.3 a nm²", "face": "CsCl-type RuSi(110)", "about": "Part of a network of reactions for the thermal atomic layer deposition of RuSi on itself. The slab was cut from the crystal at rev-vdW-DF2's lattice (a = 2.931 Å), and is 6.3 Å thick, with its lowest 50% of atoms held and Ru and Si outermost. In rev-vdW-DF2 it had the lowest surface energy of 8 endings of 5 low-index faces that aren't polar, each in its smallest cell, at chemical potentials midway between those of the film's equilibria with its two neighbouring solids. In rev-vdW-DF2's tests of this slab with Cl, CO and an adatom, a finer k-mesh than the energies' moved an energy of adsorption by up to 0.03 eV (1.5%), a wider cell (where the site was the same) by 0.02 eV (1.1%), and more held layers by 0.04 eV (2.2%), where the percentages are of those energies' mean size. The film is taken to be this form of the crystal, though it may grow in another, or be amorphous.", "method": "Plane-wave PAW DFT in our DFT code. rev-vdW-DF2 made the structures and vibrations, from starts that learned potentials proposed, and r²SCAN+rVV10, optB88-vdW and RPBE are single points on those structures. optB88-vdW is close kin to rev-vdW-DF2, so their agreement shows little. RPBE has no dispersion, so it binds large fragments too weakly, to the slab and to each other. A star marks what is adsorbed. Energies are electronic, with no zero-point energy unless they say so. PET-MAD ran with D3 dispersion. The slab is Ru32Si32, with its lowest 32 atoms held, in a cell of 0.97 nm² by 22.5 Å, with a dipole correction. Its k-mesh is 2×2 shifted for structures and 3×3 for energies, which are extrapolated from a Gaussian smearing of 0.2 eV. Each energy had a search for lower electronic states. rev-vdW-DF2's also tested for a magnet, and the other methods have spin only where it found one. In a bond or a structure the slab's atoms are marked (s) and the layer's (l), and z is from the slab's highest atom under the layer alone. Atoms count as bonded within 1.22 times the sum of their covalent radii plus 0.1 Å, and hollows of different stacking aren't told apart. Wavenumbers are with the slab held still, so by the reduced mass the stretch of a bond to one of its atoms is too low, by up to about half where that atom is much the lighter. The layer is held still too, so the stretch of a heavy atom's bond to one of its light atoms can be several times too low. The layer's copies are spectators, and whatever the equation names is added to them. Every structure has that same count, which stay whole on the slab but are arranged anew, and its energy is taken against the layer alone, as its own search arranged it, which needn't be the lowest way. What is added can squeeze the spectators into the rest of a small cell, which can cost more than on a wide face at this coverage. Only a metal atom that is added, bare or in a complex, may bond to spectators, and not if one of its ligands is their like. Any other bond to one counts as another species, and so as another step. Whether such a layer would form, or last at a process's temperature, isn't tested here.", "the_layer_alone_in_rev-vdW-DF2": {"copies_by_their_bonds": {"F to 1 Si": 10}, "it_rebuilds_the_face": "It moves atoms of the slab by up to about 1.8 Å."}, "known_errors": ["Against 9 binding energies of H, O and small molecules on Ru, Rh and Ir, derived from measurements, the mean absolute error was 0.33 eV (29% of the mean size) in rev-vdW-DF2, 0.49 (43%) in r²SCAN+rVV10, 0.33 (29%) in optB88-vdW and 0.29 (25%) in RPBE. In rev-vdW-DF2, all of them were too strong. RPBE's error is mostly that of NH₃ and two alkanes, which it binds too weakly or not at all. In rev-vdW-DF2, 7 differences between them of over 0.2 eV (0.61 on average) were 25% off, and 100% had the right sign. So rev-vdW-DF2 missed our pass mark (0.2 eV and 25%, with differences under 50% off and 85% right in sign). Trends between faces are barely tested. No measured case had a halogen, a precursor or a large ligand, or was on Mo or a compound.", "In all 26 whole reactions that were checked against tabulated enthalpies (of metal halides, carbonyls and RuO₄), all four methods put the way from the gaseous precursor to the film too far uphill, by a mean 1.6 to 1.9 eV a molecule (47% to 57% of the mean size). Their spread doesn't show this error, and how it's shared among the steps is unknown.", "That check is of clean faces. Among spectators only two values were checked, water's binding among O on Ru and CO's barrier to burning among O on Rh (with 0.44 of a layer, against the measured 0.5), and the mean absolute error was 0.18 eV (20% of the mean size) in rev-vdW-DF2, 0.33 (37%) in r²SCAN+rVV10, 0.18 (21%) in optB88-vdW and 0.27 (30%) in RPBE. These are too few for a pass.", "A lower arrangement may exist. A fragment that is no step's reactant has seldom had such a start.", "Of 161 random states and tops on covered faces, a search twice as long from another seed found one lower by over 0.1 eV for 29 (18%), by 1.12 eV at most, and only a higher one for 25. It found one for 1 of the 2 that had none.", "In 14 random cases with no spin in the narrower cells, VASP's r²SCAN+rVV10 gave the saddles' heights over their two ends within 0.008 eV of this program's on average (1.0% of their mean size), and 0.04 eV at worst."], "search": "The learned potential PET-MAD relaxed 112 starts, and then 64 changes to the lowest. The starts brought the free molecule down onto the layer or into a hole in it, or took its poses from the clean face, so a lower form may lie behind a barrier. Some were set aside, as it bonded to a spectator (39 starts); one of the slab's atoms left its site (13 starts); it broke up (3 starts). Another learned potential relaxed the lowest again. DFT relaxed 4 of the proposed structures.", "reaction": "RuF5(g) → RuF5*", "its_energy_eV": {"covered": {"rev-vdW-DF2": -4.07, "r²SCAN+rVV10": -5.0, "optB88-vdW": -4.21, "RPBE": -1.78, "range": "3.22 eV, 86% of their mean size (0.93 eV without RPBE)", "signs": "agree"}, "clean": {"rev-vdW-DF2": -4.15, "r²SCAN+rVV10": -4.54, "optB88-vdW": -4.68, "RPBE": -3.16}}, "rise_from_the_clean_face_eV": {"rev-vdW-DF2": 0.09, "r²SCAN+rVV10": -0.46, "optB88-vdW": 0.46, "RPBE": 1.39, "range": "1.85 eV, 308% of their mean size (0.92 eV without RPBE)", "signs": "differ"}, "in_rev-vdW-DF2": {"bonded": "Ru to 2 Ru and 1 Si; F to 1 Si (×2); F to 1 Ru (×2)", "bonded_on_the_clean_face": "Ru to 1 Ru; F to 1 Si (×4)", "bonds_to_the_slab_Å": {"Ru1–Si(s)": [2.45], "Ru1–Ru(s)": [2.94, 2.96], "F2–Si(s)": [1.66], "F3–Si(s)": [1.66], "F4–Ru(s)": [2.09], "F5–Ru(s)": [2.09]}, "own_bonds_Å": {"Ru1–F2": 2.18, "Ru1–F3": 2.18, "Ru1–F4": 1.94, "Ru1–F5": 1.95, "Ru1–F6": 1.88}, "bader_charge_e": -1.91, "bader_charges_e": {"Ru1": 1.25, "F2": -0.79, "F3": -0.79, "F4": -0.54, "F5": -0.54, "F6": -0.5}, "work_function_eV": {"the_layer_alone": 6.82, "with_it": 7.17}, "moment_of_the_cell_μB": 0.61, "to_the_nearest_spectators_Å": ["F3–F(l) 2.44", "F2–F(l) 2.44", "F4–F(l) 2.49"], "structure_Å": "Ru1 0.00 0.00 0.81; F2 2.07 0.43 1.34; F3 0.26 -2.10 1.34; F4 -0.22 1.93 0.70; F5 -1.90 -0.42 0.70; F6 0.01 -0.01 2.68; Si(s) 0.90 -0.64 -1.38; Ru(s) -1.93 -0.43 -1.40; Ru(s) -0.21 1.95 -1.39; Si(s) 3.09 0.99 0.15; Si(s) 0.07 -3.24 0.15; F(l) -1.54 -2.93 -0.08; F(l) 2.26 2.40 -0.09; F(l) -0.60 4.39 0.72"}, "doubts": ["Some of these results are doubtful; see the notes after them."], "notes_on_the_results": {"doubts": ["RuF5*, with the layer, moves an atom of the slab by about 1.88 Å, so it doesn't simply lie on the face as that was cut.", "In rev-vdW-DF2 1 of 4 starts of RuF5* didn't stay as they were. The lowest of those moved an atom of the surface by 2.6 Å, 0.92 eV above the given state.", "In rev-vdW-DF2 1 of 5 starts of RuF5* on the clean face didn't stay as they were. The lowest of those became RuF4* + F*, 0.22 eV below the given state, which may be short-lived.", "The layer itself may not last. In rev-vdW-DF2 a structure of it in which one of the slab's atoms left its site lay 0.87 eV lower, and was set aside."]}, "run_times": ["a search for a fragment's layers with the learned potential PET-MAD (84 atoms): 1,757 s on 16 vCPUs (AMD EPYC).", "anneals by molecular dynamics, and relaxations with a learned potential, and not DFT (74 atoms): 110 s on one shared H100.", "relaxations with a learned potential, and not DFT, 2 runs (74 to 80 atoms): 1 to 2 s each on one shared H100.", "rev-vdW-DF2 relaxation of a slab in our DFT code, 9 runs (74 to 80 atoms): 67 to 167 s each on 16 vCPUs (AMD EPYC, Intel Xeon).", "rev-vdW-DF2 single point on a slab in our DFT code, with a search for lower electronic states, 5 runs (74 to 80 atoms): 16 to 471 s each on 16 vCPUs (AMD EPYC, Intel Xeon).", "a search for a fragment's poses with the learned potential PET-MAD (70 atoms): 726 s on 16 vCPUs (Intel Xeon).", "a search for a fragment's poses among spectators with the learned potential PET-MAD (80 atoms): 968 s on 16 vCPUs (AMD EPYC).", "r²SCAN+rVV10 single point on a slab in our DFT code, with a search for lower electronic states, 3 runs (74 to 80 atoms): 101 to 356 s each on 16 vCPUs (AMD EPYC).", "optB88-vdW single point on a slab in our DFT code, with a search for lower electronic states, 3 runs (74 to 80 atoms): 38 to 609 s each on 16 vCPUs (AMD EPYC, Intel Xeon).", "RPBE single point on a slab in our DFT code, with a search for lower electronic states, 3 runs (74 to 80 atoms): 28 to 195 s each on 16 vCPUs (AMD EPYC, Intel Xeon).", "rev-vdW-DF2 force constants of an adsorbate by finite differences in our DFT code (80 atoms): 789 s on 16 vCPUs (Intel Xeon).", "rev-vdW-DF2 relaxation with a molecule's height held in our DFT code, with the learned potential PET-MAD choosing the steps (80 atoms): 533 s on 16 vCPUs (AMD EPYC)."]}